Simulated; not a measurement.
{"title": "A matched pair for the selective deposition of HfO₂: HfCp(OMe)₃, with SiMe₂(NMe₂)₂ as the inhibitor, on Cu(111) and on SiO₂", "precursor": "HfCp(OMe)₃ [(cyclopentadienyl)trimethoxohafnium]", "inhibitor": "SiMe₂(NMe₂)₂ [bis(dimethylamino)dimethylsilane]", "co-reactant": "H₂O [water]", "series": ["Selective deposition: each precursor, after SiMe₂(NMe₂)₂ [bis(dimethylamino)dimethylsilane], on two surfaces. The first is bare Cu(111), and the second is amorphous SiO₂ with 4.1 OH per nm²", "Selective deposition: HfCp(OMe)₃ [(cyclopentadienyl)trimethoxohafnium], after each inhibitor, on two surfaces. The first is bare Cu(111), and the second is amorphous SiO₂ with 4.1 OH per nm²"], "method": "Plane-wave PAW DFT, on periodic slabs. Learned potentials quenched any glass and proposed the poses and paths, and r²SCAN+rVV10 refined the lowest, so it gives the structures, bond lengths and charges. The other functionals' energies are single points on those structures, with hybrids only where the slab has a gap. A lower pose or path may exist, and only a few sorts of first reaction were searched. On a layer those were up to three sorts at what is left of the surface, and one attack on the inhibitor.", "known_errors": "Such calculations failed our test of whether they predict a measured selectivity. A kinetic rule, which we fixed beforehand, turned their energies into a call of growth on one surface, on the other, or with no selectivity. It was right for 22 of 50 published cases (44%), where always saying “no selectivity” is right for 25. Of the 25 selective cases it got 6 and had 3 backwards, and it called 9 of the other 25 selective. Where all the functionals agreed it was right for 19 of 38. On 24 further cases it got 11, as does that same guess. This tests the slabs, the energies and that rule together, and says nothing of any one energy's accuracy. The simpler comparisons of rates that are given here weren't tested themselves, and neither they nor the methods' agreement should be read as a forecast of whether or where a film grows. Each surface is one small, ideal patch, which is taken to stay as it is. A rate is that of the most reactive site that was found, however scarce, so a face with few such sites can seem as reactive as one with many. Steps, grain boundaries, dirt, later reactions, the precursor's decomposition in the gas and the growth of nuclei are left out, so a ratio of first steps' rates isn't a film's selectivity. This method's transition states missed our check against measurements: r²SCAN+rVV10 put 18 of 19, mostly of small molecules on silicon and metals, lower against the gas than experiments do, and was off by 0.38 eV on average (76% of their mean size, or 3.7 decades in a rate at 250 °C), and rev-vdW-DF2 by 0.30 eV (59%). A second check judged r²SCAN+rVV10's mean errors by pass marks that we fixed beforehand. Its measurements are mostly of small molecules, and its desorptions mostly of weakly bound ones, near 200 K. The 55 free-energy barriers to desorption from metals were 22% off, mostly too high, which passes, but is no better than guessing one value for all (rev-vdW-DF2 was 30% off, mostly too low, and misses). Without Au and Ag r²SCAN+rVV10's error is 32%, which would miss. The 31 on bare oxides and graphite were 18% off, which passes (rev-vdW-DF2 was 29% off, and misses). The 20 prefactors of desorption were 1.5 decades off, mostly too high, which only just passes, but is no better than guessing one value for all. The 16 free-energy barriers to a first reaction on metals were 26% off, mostly too low, which misses (rev-vdW-DF2 was 26% off, mostly too low, and misses). The 14 free-energy barriers to a layer's decomposition on metals were 51% off, mostly too high, which misses, and is no better than guessing one value for all (rev-vdW-DF2 was 50% off, and misses). The worst was four times too high, in a perfect layer that left its fragments no free site, and 3 more layers gave no value. The 10 chances that a precursor reacts at a collision were 4.2 decades off, too high in 8, which misses, and is no better than guessing one value for all (rev-vdW-DF2 was 4.0 decades off, too high in 8, and misses). About half of those references are our estimates from the dose that saturates a face, whereas the calculation is for its best site. The 12 chances that H₂ or CH₄ reacts at a collision with a metal were 1.6 decades off, too high in 12, which passes (rev-vdW-DF2 was 1.0 decades off, too high in 10, and passes). The 43 full layers' densities were 27% off, which misses. On metals the outcome was right for 42 of 43 molecules that react on heating, and 18 of 27 that leave whole, which misses. Another 5 of its slowest cases hadn't ended. No rate was checked for a precursor of Mo, Ru or Hf, on a native oxide, or for any precursor on a layer. The SiO₂ slab isn't in its lowest form. The values here count from the slab as it was prepared, unless they say otherwise.", "definitions": "Energies are electronic ones, in eV, with no zero-point term. A binding energy, a top and a reaction energy count from the surface and the molecule apart, and are negative where they lie lower. A reaction's top is its highest saddle, or what stands in for one, and its products may lie higher still. Its barrier is that top above the whole molecule's bound state, as it's given. No barrier was searched between that state and the gas or a path's start, so the desorption barrier is taken as the binding's size. A reaction's values are those of the site where its path was followed, and its product may lie lower at another. A table of the fastest reaction's rates takes each method's own fastest at each temperature. But on a layer each reaction's way in from the gas was followed too, and gives the top where it's the harder step. A layer's loss counts from the intact layer, with any co-reactant apart. It's that of one of the better-held molecules, so a weaker one may go sooner, and the last ones later. A method that has no value for it is given r²SCAN+rVV10's in the fates. Those and the uptakes are a freshly dosed layer's, before any co-reactant. A star marks what is bound to the surface, and ·H a molecule or ligand that has taken up a hydrogen.", "rates": {"about": "Rates are by transition-state theory, from each named method's energies on r²SCAN+rVV10's structures, with a value for each temperature. The spread is the range of the methods' logarithms. rev-vdW-DF2 and optB88-vdW are close kin, so their agreement shows little. Gases are ideal, with their translation, rigid rotation, symmetry number and spin. Calculated vibrations are r²SCAN+rVV10's harmonic ones, of the whole molecule and of the surface's light atoms that it engages. A small imaginary one counts as real, and any under 50 cm⁻¹ is raised to that. Estimated vibrations come from a rule of ours, which turns a gas's rigid motions into soft vibrations and is fitted to calculated ones, so their prefactors are only typical ones. On 919 calculated states, most of them outside that fit, it misses the free energy's thermal part by 12% on average (about 13-fold in a rate at 280 °C), and by far more with bulky ligands, so it's shifted to match a like calculated state where there is one. For a bulky precursor that is bonded or reacting on an insulator's layer, that shift instead comes from fits of ours to how tightly its structure is held, made on about 4,000 calculated states. With each face left out in turn, they miss those states' thermal part by 5% on average (about threefold in a rate at 250 °C). They're less sure in the most crowded states, and at a top that is no saddle. Every site is taken to cover 0.2 nm², to match the calculated one, to ignore its neighbours and to trap each molecule that strikes it while it's empty. Desorption follows from that by detailed balance. “At once” marks a constant over kT/h, about 10¹³ s⁻¹, where this theory fails and no spread is given. A reaction's rate is how fast an unreacted site is converted for good, if that were its only reaction. A product can fall back until its by-product leaves, or until a further step uses it up, which is assumed to take a second. Only the time that a site spends unreacted is counted, so a rate can exceed that step's. A layer's group that leaves as a molecule counts as lost only once it's in the gas. An H atom that splits off an arriving molecule on a metal is assumed not to return. The rate includes the wait for a molecule, so it can't exceed the collisions, and methods that all reach that limit may still differ on the barrier. Tunnelling, other conformers and a weakly bound molecule's free gliding are left out, so the spread isn't the whole error. These are single steps on an ideal face, and not rates of growth.", "celsius": [150, 250, 350], "pressures_Pa": {"precursor": 10, "inhibitor": 100, "co-reactant": 100}}, "surfaces": {"Cu(111)": {"is": "bare Cu(111)", "work_function_eV": {"r²SCAN+rVV10": 4.93}}, "SiO₂": {"is": "amorphous SiO₂ with 4.1 OH per nm²", "note": "This is one patch of 1.5 nm² of one glass, whose sites differ from each other and from other patches'. It has strained small rings, and hollows about 5 Å deep.", "slab's_band_edges_from_the_vacuum_eV": {"r²SCAN+rVV10": {"highest_filled": -8.15, "lowest_empty": -1.93}, "HSE06-D3(BJ)": {"highest_filled": -9.09, "lowest_empty": -1.75}}}}, "precursor_on_the_clean_surfaces": {"Cu(111)": {"cell": "0.88 nm², 64 atoms before the gas, 4×4 k-points and 540 eV", "whole_molecule": {"held_by": "2 bonds between its Hf and the face's Cu and 2 bonds between its O and the face's Cu", "shortest_distances_Å": {"its Hf to the face's Cu": 2.89, "its O to the face's Cu": 2.01}, "its_most_stretched_bond": "Hf–O, by 8%", "bader_charge_of_the_bound_molecule_e": -0.11, "binding_energy_eV": {"r²SCAN+rVV10": -1.34, "rev-vdW-DF2": -0.82, "optB88-vdW": -1.05, "spread": "0.52 eV (39%)"}, "vibrations": "calculated", "desorption": {"log10_prefactor_per_second_at_250_C": 20.2, "log10_rate_constant_per_second": {"r²SCAN+rVV10": [5.1, 8.0, 10.0], "rev-vdW-DF2": [11.3, 13.0, "at once"], "optB88-vdW": [8.6, 10.8, 12.3], "spread": [6.2, 5.0, null]}}}, "fastest_reaction_by_r²SCAN+rVV10_at_250_C": {"equation": "HfCp(OMe)₃ → Hf(OMe)₃* + C₅H₅*", "doubts": ["Some of these results are doubtful; see the notes after them."], "sort": "scission of its Hf–C₅H₅ bond", "lengths_at_its_top_Å": {"Hf–C, parting": 3.68}, "bader_charge_of_the_gas's_atoms_at_its_end_e": 0.06, "barrier_eV": {"r²SCAN+rVV10": 0.76, "rev-vdW-DF2": 0.79, "optB88-vdW": 0.84, "spread": "0.08 eV (11%)"}, "top_eV": {"r²SCAN+rVV10": -0.57, "rev-vdW-DF2": -0.03, "optB88-vdW": -0.21, "spread": "0.54 eV (95%)"}, "reaction_energy_eV": {"r²SCAN+rVV10": -1.65, "rev-vdW-DF2": -1.14, "optB88-vdW": -1.29, "spread": "0.51 eV (31%)"}, "vibrations": "calculated", "log10_prefactor_per_second_at_250_C": 12.6, "notes_on_the_results": {"doubts": ["On its path the molecule comes near its periodic image, so the values include that contact."]}}, "log10_rate_of_the_fastest_reaction_per_site_per_second": {"r²SCAN+rVV10": [3.0, 1.6, -0.4], "rev-vdW-DF2": [-3.5, -3.6, -4.5], "optB88-vdW": [-1.3, -1.9, -3.3], "spread": [6.5, 5.2, 4.1]}, "other_reactions": [{"equation": "HfCp(OMe)₃ → Hf(C₅H₅)(OMe)₂* + OMe*", "doubts": ["Some of these results are doubtful; see the notes after them."], "r²SCAN+rVV10": {"reaction_energy_eV": -1.08}, "notes_on_the_results": {"doubts": ["At 250 °C its product mostly falls back.", "On its path the molecule comes near its periodic image, so the values include that contact.", "Its reaction energy is that of a lower form of the product, to which no way was calculated."]}}, {"equation": "HfCp(OMe)₃ → C₈H₁₃HfO₃* + H*, by C–H scission", "doubts": ["Some of these results are doubtful; see the notes after them."], "r²SCAN+rVV10": {"top_eV": -0.17, "reaction_energy_eV": -1.22}, "notes_on_the_results": {"doubts": ["On its path the molecule comes near its periodic image, so the values include that contact.", "Its reaction energy is that of a lower form of the product, to which no way was calculated."]}}]}, "SiO₂": {"cell": "1.45 nm², 101 atoms before the gas, 1×1 k-points and 540 eV", "whole_molecule": {"held_by": "2 hydrogen bonds between its O and the face's H", "shortest_distances_Å": {"its O to the face's H": 1.59}, "its_most_stretched_bond": "Hf–O, by 3%", "bader_charge_of_the_bound_molecule_e": 0.09, "binding_energy_eV": {"r²SCAN+rVV10": -1.45, "rev-vdW-DF2": -1.36, "optB88-vdW": -1.67, "HSE06-D3(BJ)": -1.58, "ωB97M-V": -1.44, "spread": "0.31 eV (21%)"}, "vibrations": "calculated", "desorption": {"log10_prefactor_per_second_at_250_C": 22.1, "log10_rate_constant_per_second": {"r²SCAN+rVV10": [6.0, 9.1, 11.1], "rev-vdW-DF2": [7.1, 10.0, 11.9], "optB88-vdW": [3.4, 7.0, 9.4], "HSE06-D3(BJ)": [4.4, 7.8, 10.1], "ωB97M-V": [6.1, 9.2, 11.2], "spread": [3.7, 3.0, 2.5]}}}, "fastest_reaction_by_r²SCAN+rVV10_at_250_C": {"equation": "O–H* + HfCp(OMe)₃ → O–Hf(C₅H₅)(OMe)₂* + MeOH", "sort": "exchange of its OMe with the face's O–H", "lengths_at_its_top_Å": {"O–H, parting": 1.1, "H–O, forming": 1.33, "Hf–O, forming": 2.29}, "barrier_eV": {"r²SCAN+rVV10": 0.31, "rev-vdW-DF2": 0.36, "optB88-vdW": 0.4, "HSE06-D3(BJ)": 0.41, "ωB97M-V": 0.37, "spread": "0.10 eV (32%)"}, "top_eV": {"r²SCAN+rVV10": -1.14, "rev-vdW-DF2": -1.0, "optB88-vdW": -1.27, "HSE06-D3(BJ)": -1.17, "ωB97M-V": -1.08, "spread": "0.27 eV (24%)"}, "reaction_energy_with_the_by_product_in_the_gas_eV": {"r²SCAN+rVV10": -1.13, "rev-vdW-DF2": -1.07, "optB88-vdW": -1.27, "HSE06-D3(BJ)": -1.31, "ωB97M-V": -1.18, "spread": "0.24 eV (21%)"}, "desorption_barrier_of_the_by_product_eV": {"r²SCAN+rVV10": 0.64, "rev-vdW-DF2": 0.51, "optB88-vdW": 0.62, "HSE06-D3(BJ)": 0.51, "ωB97M-V": 0.64, "spread": "0.13 eV (20%)"}, "vibrations": "calculated", "log10_prefactor_per_second_at_250_C": 12.6}, "log10_rate_of_the_fastest_reaction_per_site_per_second": {"r²SCAN+rVV10": [4.1, 4.1, 3.5], "rev-vdW-DF2": [4.1, 3.8, 2.5], "optB88-vdW": [4.1, 4.1, 4.0], "HSE06-D3(BJ)": [4.1, 4.1, 3.7], "ωB97M-V": [4.1, 4.0, 3.1], "spread": [0.0, 0.3, 1.5]}, "other_reactions": [{"equation": "O–H* + HfCp(OMe)₃ → O–Hf(OMe)₃* + CpH", "r²SCAN+rVV10": {"reaction_energy_with_the_by_product_in_the_gas_eV": -0.88}}]}}, "inhibitor_on_the_clean_surfaces": {"Cu(111)": {"cell": "0.88 nm², 64 atoms before the gas, 4×4 k-points and 510 eV", "whole_molecule": {"held_by": "no bond or hydrogen bond, going by distances", "shortest_distances_Å": {"its N to the face's Cu": 2.35}, "its_most_stretched_bond": "Si–N, by 3%", "bader_charge_of_the_bound_molecule_e": 0.01, "binding_energy_eV": {"r²SCAN+rVV10": -1.16, "rev-vdW-DF2": -0.77, "optB88-vdW": -0.94, "spread": "0.39 eV (34%)"}, "vibrations": "calculated", "desorption": {"log10_prefactor_per_second_at_250_C": 19.7, "log10_rate_constant_per_second": {"r²SCAN+rVV10": [6.9, 9.4, 11.0], "rev-vdW-DF2": [11.5, "at once", "at once"], "optB88-vdW": [9.5, 11.5, 12.8], "spread": [4.6, null, null]}}}, "fastest_reaction_by_r²SCAN+rVV10_at_250_C": {"equation": "SiMe₂(NMe₂)₂ → C₆H₁₇N₂Si* + H*, by C–H scission", "doubts": ["Some of these results are doubtful; see the notes after them."], "sort": "scission of one of its C–H bonds", "lengths_at_its_top_Å": {"C–H, parting": 1.96}, "bader_charge_of_the_gas's_atoms_at_its_end_e": -0.38, "barrier_eV": {"r²SCAN+rVV10": 1.09, "rev-vdW-DF2": 0.92, "optB88-vdW": 0.98, "spread": "0.17 eV (16%)"}, "top_eV": {"r²SCAN+rVV10": -0.06, "rev-vdW-DF2": 0.15, "optB88-vdW": 0.04, "spread": "0.21 eV"}, "reaction_energy_eV": {"r²SCAN+rVV10": -0.47, "rev-vdW-DF2": -0.07, "optB88-vdW": -0.18, "spread": "0.40 eV (85%)"}, "vibrations": "calculated", "log10_prefactor_per_second_at_250_C": 14.9, "notes_on_the_results": {"doubts": ["By r²SCAN+rVV10 at 250 °C its H could return within a second, so its rate holds only if that H is carried off.", "Its reaction energy is that of a lower form of the product, to which no way was calculated."]}}, "log10_rate_of_the_fastest_reaction_per_site_per_second": {"r²SCAN+rVV10": [1.8, 1.5, 1.3], "rev-vdW-DF2": [-0.7, -0.6, -0.5], "optB88-vdW": [0.6, 0.5, 0.4], "spread": [2.5, 2.1, 1.8]}, "other_reactions": [{"equation": "SiMe₂(NMe₂)₂ → SiMe₂(NMe₂)* + NMe₂*", "doubts": ["Some of these results are doubtful; see the notes after them."], "r²SCAN+rVV10": {"reaction_energy_eV": -0.65}, "notes_on_the_results": {"doubts": ["At 250 °C its product mostly falls back.", "Another proposed path, which might be lower, came to nothing in DFT.", "On its path the molecule comes near its periodic image, so the values include that contact.", "Its reaction energy is that of a lower form of the product, to which no way was calculated."]}}]}, "SiO₂": {"cell": "1.45 nm², 101 atoms before the gas, 1×1 k-points and 540 eV", "whole_molecule": {"held_by": "2 hydrogen bonds between its N and the face's H", "shortest_distances_Å": {"its N to the face's H": 1.6}, "bader_charge_of_the_bound_molecule_e": 0.17, "binding_energy_eV": {"r²SCAN+rVV10": -1.3, "rev-vdW-DF2": -1.23, "optB88-vdW": -1.45, "HSE06-D3(BJ)": -1.28, "ωB97M-V": -1.21, "spread": "0.24 eV (18%)"}, "vibrations": "calculated", "desorption": {"log10_prefactor_per_second_at_250_C": 20.2, "log10_rate_constant_per_second": {"r²SCAN+rVV10": [5.7, 8.5, 10.3], "rev-vdW-DF2": [6.5, 9.1, 10.9], "optB88-vdW": [3.9, 7.0, 9.1], "HSE06-D3(BJ)": [5.9, 8.6, 10.4], "ωB97M-V": [6.7, 9.3, 11.0], "spread": [2.8, 2.3, 1.9]}}}, "fastest_reaction_by_r²SCAN+rVV10_at_250_C": {"equation": "O–H* + SiMe₂(NMe₂)₂ → O–SiMe₂(NMe₂)* + HNMe₂", "sort": "exchange of its NMe₂ with the face's O–H", "lengths_at_its_top_Å": {"O–H, parting": 1.95, "H–N, forming": 1.02, "Si–O, forming": 2.2}, "barrier_eV": {"r²SCAN+rVV10": 0.5, "rev-vdW-DF2": 0.55, "optB88-vdW": 0.45, "HSE06-D3(BJ)": 0.6, "ωB97M-V": 0.35, "spread": "0.25 eV (50%)"}, "top_eV": {"r²SCAN+rVV10": -0.8, "rev-vdW-DF2": -0.68, "optB88-vdW": -0.99, "HSE06-D3(BJ)": -0.69, "ωB97M-V": -0.86, "spread": "0.31 eV (39%)"}, "desorption_barrier_of_the_by_product_eV": {"r²SCAN+rVV10": 0.41, "rev-vdW-DF2": 0.37, "optB88-vdW": 0.54, "HSE06-D3(BJ)": 0.41, "ωB97M-V": 0.45, "spread": "0.17 eV (41%)"}, "vibrations": "calculated", "log10_prefactor_per_second_at_250_C": 11.3}, "log10_rate_of_the_fastest_reaction_per_site_per_second": {"r²SCAN+rVV10": [3.6, 2.3, 1.4], "rev-vdW-DF2": [2.3, 1.2, 0.4], "optB88-vdW": [4.6, 4.1, 2.9], "HSE06-D3(BJ)": [2.3, 1.2, 0.4], "ωB97M-V": [4.4, 2.9, 1.8], "spread": [2.3, 2.9, 2.5]}}}, "inhibitor_layers": {"Cu(111)": {"form": "a layer of SiC₆H₁₇N₂ from SiMe₂(NMe₂)₂, held by C–Cu bonds (SiMe₂(NMe₂)₂ → SiC₆H₁₇N₂* + ½ H₂)", "molecules_in_the_cell": 3, "molecules_per_nm2": 2.0, "height_Å": 6.1, "bonds_to_the_face": {"C–Cu": {"for_each_molecule": 1.7, "mean_Å": 2.16}, "N–Cu": {"for_each_molecule": 0.7, "mean_Å": 2.19}}, "share_of_the_face_hidden_from_above": 0.95, "widest_opening_from_above_Å": 1.1, "widest_opening_with_one_missing_Å": 5.5, "energy_of_adding_the_first_eV": {"r²SCAN+rVV10": -0.42, "rev-vdW-DF2": 0.03, "optB88-vdW": -0.05, "spread": "0.45 eV (107%)"}, "notes_on_the_results": {"doubts": ["By r²SCAN+rVV10 this form wouldn't be taken up in 100 s at 100 Pa and then stay for a second, between 100 and 300 °C, so the layer may not form.", "At 200 °C, with the inhibitor at 100 Pa and what it gives off at 0.1 Pa, this layer's free energy is about 1.4 eV a cell above that of the clean face, by r²SCAN+rVV10 and a lone molecule's thermal terms. So it would fill only with more of the inhibitor, or less of that gas."]}}, "SiO₂": {"form": "a layer of SiC₄H₁₂N from SiMe₂(NMe₂)₂, held by Si–O bonds, in place of some of the face's H (SiMe₂(NMe₂)₂ + H* → SiC₄H₁₂N* + C₂H₇N)", "molecules_in_the_cell": 3, "molecules_per_nm2": 2.1, "height_Å": 3.8, "bonds_to_the_face": {"Si–O": {"for_each_molecule": 1.0, "mean_Å": 1.68}}, "share_of_the_face_hidden_from_above": 0.74, "widest_opening_from_above_Å": 4.0, "widest_opening_with_one_missing_Å": 6.1, "face's_protons_left_in_the_cell": {"O–H": 3}, "energy_of_adding_the_first_eV": {"r²SCAN+rVV10": -1.47, "rev-vdW-DF2": -1.4, "optB88-vdW": -1.56, "HSE06-D3(BJ)": -1.49, "ωB97M-V": -1.41, "spread": "0.16 eV (11%)"}, "loss_by_heat": {"equation": "C₄H₁₂NOSi* + H* → C₄H₁₃NOSi", "doubts": ["Some of these results are doubtful; see the notes after them."], "top_eV": {"r²SCAN+rVV10": 2.06, "rev-vdW-DF2": 1.89, "optB88-vdW": 1.96, "HSE06-D3(BJ)": 2.03, "ωB97M-V": 2.03, "spread": "0.17 eV (8%)"}, "reaction_energy_with_the_by_product_in_the_gas_eV": {"r²SCAN+rVV10": 2.52, "rev-vdW-DF2": 2.26, "optB88-vdW": 2.59, "HSE06-D3(BJ)": 2.54, "ωB97M-V": 2.56, "spread": "0.33 eV (13%)"}, "vibrations": "calculated", "log10_rate_per_molecule_per_second": {"r²SCAN+rVV10": [-11.2, -6.6, -3.4], "rev-vdW-DF2": [-9.2, -4.9, -2.0], "optB88-vdW": [-10.5, -5.7, -2.6], "HSE06-D3(BJ)": [-10.9, -6.3, -3.2], "ωB97M-V": [-10.9, -6.3, -3.2], "spread": [2.0, 1.7, 1.4]}, "notes_on_the_results": {"doubts": ["Another proposed path, which might be lower, came to nothing in DFT.", "A path with a saddle 0.22 eV lower was passed over, for its poorer product or its other stages.", "The layer is crowded, in that its weakest molecule gains 0.5 eV less than a lone one in r²SCAN+rVV10. Any one molecule's loss can relieve that, so a fast loss may only thin the layer."]}}, "loss_by_H₂O": {"equation": "C₄H₁₂NSi* + H₂O → C₄H₁₃NOSi + H*", "doubts": ["Some of these results are doubtful; see the notes after them."], "top_eV": {"r²SCAN+rVV10": 0.93, "rev-vdW-DF2": 0.92, "optB88-vdW": 0.92, "HSE06-D3(BJ)": 1.05, "ωB97M-V": 1.04, "spread": "0.13 eV (14%)"}, "reaction_energy_with_the_by_product_in_the_gas_eV": {"r²SCAN+rVV10": 0.35, "rev-vdW-DF2": 0.25, "optB88-vdW": 0.52, "HSE06-D3(BJ)": 0.47, "ωB97M-V": 0.52, "spread": "0.27 eV (77%)"}, "vibrations": "calculated", "log10_rate_per_molecule_per_second": {"r²SCAN+rVV10": [-10.5, -8.3, -6.8], "rev-vdW-DF2": [-10.3, -8.2, -6.7], "optB88-vdW": [-10.3, -8.2, -6.7], "HSE06-D3(BJ)": [-11.8, -9.4, -7.7], "ωB97M-V": [-11.7, -9.3, -7.7], "spread": [1.5, 1.2, 1.0]}, "notes_on_the_results": {"doubts": ["The layer is crowded, in that its weakest molecule gains 0.5 eV less than a lone one in r²SCAN+rVV10. Any one molecule's loss can relieve that, so a fast loss may only thin the layer."]}}}}, "precursor_on_a_full_layer": {"Cu(111)": "It wasn't calculated, since this layer isn't shown to stay at any of these temperatures, by any of the methods.", "SiO₂": {"cell": "1.45 nm², with 152 atoms in the slab and its layer, 1×1 k-points and a cutoff of 540 eV", "not_searched": ["The clean face's reaction O–H* + HfCp(OMe)₃ → O–Hf(OMe)₃* + CpH wasn't searched here."], "whole_molecule": {"held_by": "hydrogen bonding of its O to the face's H", "shortest_distances_Å": {"its O to the face's H": 1.66}, "height_of_its_Hf_above_the_undisturbed_layer's_highest_heavy_atom_Å": 0.3, "bader_charge_of_the_bound_molecule_e": 0.04, "binding_energy_eV": {"r²SCAN+rVV10": -0.76, "rev-vdW-DF2": -0.61, "optB88-vdW": -1.04, "HSE06-D3(BJ)": -0.77, "ωB97M-V": -0.92, "spread": "0.43 eV (57%)"}, "vibrations": "estimated", "desorption": {"log10_prefactor_per_second_at_250_C": 18.3, "log10_rate_constant_per_second": {"r²SCAN+rVV10": [10.6, 12.1, 13.1], "rev-vdW-DF2": [12.4, "at once", "at once"], "optB88-vdW": [7.2, 9.4, 10.8], "HSE06-D3(BJ)": [10.5, 12.0, 13.0], "ωB97M-V": [8.7, 10.5, 11.8], "spread": [5.2, null, null]}}}, "fastest_reaction_by_r²SCAN+rVV10_at_250_C": {"equation": "O–H* + HfCp(OMe)₃ → O–Hf(C₅H₅)(OMe)₂* + MeOH", "sort": "exchange of its OMe with the face's O–H", "lengths_at_its_top_Å": {"O–H, parting": 1.07, "H–O, forming": 1.37, "Hf–O, forming": 2.5}, "barrier_eV": {"r²SCAN+rVV10": 0.61, "rev-vdW-DF2": 0.78, "optB88-vdW": 0.74, "HSE06-D3(BJ)": 0.76, "ωB97M-V": 0.63, "spread": "0.17 eV (28%)"}, "top_eV": {"r²SCAN+rVV10": -0.15, "rev-vdW-DF2": 0.17, "optB88-vdW": -0.31, "HSE06-D3(BJ)": -0.01, "ωB97M-V": -0.3, "spread": "0.48 eV (320%)"}, "reaction_energy_with_the_by_product_in_the_gas_eV": {"r²SCAN+rVV10": -0.18, "rev-vdW-DF2": 0.05, "optB88-vdW": -0.34, "HSE06-D3(BJ)": -0.22, "ωB97M-V": -0.43, "spread": "0.48 eV (267%)"}, "desorption_barrier_of_the_by_product_eV": {"r²SCAN+rVV10": 0.47, "rev-vdW-DF2": 0.34, "optB88-vdW": 0.47, "HSE06-D3(BJ)": 0.3, "ωB97M-V": 0.5, "spread": "0.20 eV (43%)"}, "vibrations": "calculated and estimated", "log10_prefactor_per_second_at_250_C": 8.3}, "log10_rate_of_the_fastest_reaction_per_site_per_second": {"r²SCAN+rVV10": [-4.8, -5.0, -5.2], "rev-vdW-DF2": [-8.6, -8.1, -7.8], "optB88-vdW": [-2.9, -3.5, -3.9], "HSE06-D3(BJ)": [-6.4, -6.3, -6.3], "ωB97M-V": [-3.1, -3.6, -4.0], "spread": [5.7, 4.6, 3.9]}, "other_reactions": [{"equation": "O–[C₄H₁₂NSi]* + HfCp(OMe)₃ → O–Hf(C₅H₅)(OMe)₂* + [C₄H₁₂NSi]OMe, where the inhibitor's group is in square brackets", "doubts": ["Some of these results are doubtful; see the notes after them."], "r²SCAN+rVV10": {"reaction_energy_with_the_by_product_in_the_gas_eV": -0.08}, "notes_on_the_results": {"doubts": ["Its saddle wasn't followed down to the reactants and the products."]}}]}}, "precursor_on_a_layer_with_one_molecule_missing": {"Cu(111)": "It wasn't calculated, since this layer isn't shown to stay at any of these temperatures, by any of the methods.", "SiO₂": {"cell": "1.45 nm², with 135 atoms in the slab and its layer, 1×1 k-points and a cutoff of 540 eV", "not_searched": ["The clean face's reaction O–H* + HfCp(OMe)₃ → O–Hf(OMe)₃* + CpH wasn't searched here."], "whole_molecule": {"held_by": "no bond or hydrogen bond, going by distances", "shortest_distances_Å": {"its H to the face's O": 2.46}, "height_of_its_Hf_above_the_undisturbed_layer's_highest_heavy_atom_Å": -0.1, "bader_charge_of_the_bound_molecule_e": 0.01, "binding_energy_eV": {"r²SCAN+rVV10": -0.89, "rev-vdW-DF2": -0.78, "optB88-vdW": -1.15, "HSE06-D3(BJ)": -0.95, "ωB97M-V": -0.98, "spread": "0.37 eV (42%)"}, "vibrations": "estimated", "desorption": {"log10_prefactor_per_second_at_250_C": 18.3, "log10_rate_constant_per_second": {"r²SCAN+rVV10": [9.1, 10.9, 12.1], "rev-vdW-DF2": [10.3, 11.9, 12.9], "optB88-vdW": [5.9, 8.3, 9.9], "HSE06-D3(BJ)": [8.3, 10.2, 11.5], "ωB97M-V": [8.0, 10.0, 11.3], "spread": [4.4, 3.6, 3.0]}}}, "fastest_reaction_by_r²SCAN+rVV10_at_250_C": {"equation": "O–H* + HfCp(OMe)₃ → O–Hf(C₅H₅)(OMe)₂* + MeOH", "sort": "exchange of its OMe with the face's O–H", "lengths_at_its_top_Å": {"O–H, parting": 1.15, "H–O, forming": 1.26, "Hf–O, forming": 2.33}, "barrier_eV": {"r²SCAN+rVV10": 0.25, "rev-vdW-DF2": 0.38, "optB88-vdW": 0.29, "HSE06-D3(BJ)": 0.34, "ωB97M-V": 0.23, "spread": "0.15 eV (60%)"}, "top_eV": {"r²SCAN+rVV10": -0.63, "rev-vdW-DF2": -0.41, "optB88-vdW": -0.86, "HSE06-D3(BJ)": -0.61, "ωB97M-V": -0.74, "spread": "0.45 eV (71%)"}, "reaction_energy_with_the_by_product_in_the_gas_eV": {"r²SCAN+rVV10": -0.51, "rev-vdW-DF2": -0.4, "optB88-vdW": -0.73, "HSE06-D3(BJ)": -0.68, "ωB97M-V": -0.71, "spread": "0.33 eV (65%)"}, "desorption_barrier_of_the_by_product_eV": {"r²SCAN+rVV10": 0.43, "rev-vdW-DF2": 0.27, "optB88-vdW": 0.43, "HSE06-D3(BJ)": 0.23, "ωB97M-V": 0.43, "spread": "0.20 eV (47%)"}, "vibrations": "calculated and estimated", "log10_prefactor_per_second_at_250_C": 9.1, "notes_on_the_results": {"doubts": ["The search met a form of the layer that lies 0.30 eV below the one that it was given, and its energies count from that."]}}, "log10_rate_of_the_fastest_reaction_per_site_per_second": {"r²SCAN+rVV10": [1.9, 0.5, -0.4], "rev-vdW-DF2": [-0.7, -1.6, -2.2], "optB88-vdW": [4.0, 2.7, 1.4], "HSE06-D3(BJ)": [1.7, 0.4, -0.5], "ωB97M-V": [3.2, 1.6, 0.5], "spread": [4.7, 4.3, 3.6]}, "notes_on_the_results": {"doubts": ["The search met a form of the layer that lies 0.30 eV below the one that it was given, and its energies count from that."]}}}, "comparison": {"about": "These are calculated steps on ideal slabs, and no forecast of whether or where a film grows, even where the methods agree. A rule that we built on such steps called 22 of 50 published cases of selective deposition rightly (44%), where always saying “no selectivity” gets 25. What follows comes from the same states as the rates above. The precursor's uptake is how often an empty site gains it for at least a second. Where the bound molecule stays that long, every collision is assumed to count, less any that a calculated saddle before that state turns back. Otherwise it's the collisions times the chance of its likeliest reaction that leaves its central atom there. It has a range where a product can fall back or carry that atom off, or where the whole molecule, if it ignored its neighbours, would fill most sites but leaves within a second, as the further step that uses that state up takes a second or no time. Where r²SCAN+rVV10 has a by-product leave within that second, its calculated exit is the further step, and gives no range. By our own criterion the inhibitor stays where a lone molecule takes the layer's form within 100 s at 100 Pa, and then can't return to the gas within a second. A form that loses an H to a metal, or an acidic one to a bare metallic nitride's N or a metal's adsorbed O (whose hop to the metal is assumed), stays instead unless it's over 0.2 eV uphill in free energy, with that H adsorbed or gone as H₂ at 0.1 Pa, and always where we lack the H's energy. The layer is then taken to be complete, unless heat removes one of its molecules, or takes one over the top of a scission on a metal (other than a β hydrogen's), within a second, which may only thin it, and the precursor then has no rate. Nor has it where a form that wouldn't last crosses such a top, or loses one of two fragments other than H, sooner than it returns to the gas. Otherwise, where no form stays the surface is taken to be clean, though a few molecules may still break there, and where only another form does, whose layer wasn't calculated, the precursor has no rate. A layer is full by our own cut-off on what a further molecule gains, and a missing molecule's site is as it was before the inhibitor came. Further bonds, cross-links and reactions of a molecule's leftover ligands are left out, and only a few sorts of loss were searched. A form that has given off a by-product is assumed not to return, though on a hydroxylated oxide it might, by taking a neighbouring OH's proton.", "the_inhibitor's_fate": {"Cu(111)": {"r²SCAN+rVV10": ["has no known fate (its layer's energies and a lone molecule's disagree)", "doesn't stay", "doesn't stay"], "rev-vdW-DF2": ["doesn't stay", "doesn't stay", "doesn't stay"], "optB88-vdW": ["doesn't stay", "doesn't stay", "doesn't stay"]}, "SiO₂": {"r²SCAN+rVV10": ["stays", "stays", "stays"], "rev-vdW-DF2": ["stays", "stays", "stays"], "optB88-vdW": ["stays", "stays", "stays"], "HSE06-D3(BJ)": ["stays", "stays", "stays"], "ωB97M-V": ["stays", "stays", "stays"]}}, "log10_of_the_precursor's_uptake_on_Cu(111)_over_that_on_SiO₂": {"without the inhibitor": {"r²SCAN+rVV10": [-1.2, "-2.5 to -1.3", "-3.9 to -1.8"], "rev-vdW-DF2": [-7.6, -7.4, "-7.0 to -5.5"], "optB88-vdW": ["-5.4 to -4.4", -6.0, "-7.3 to -5.4"], "spread": [6.4, 6.1, 3.7]}}, "at_250_C": {"the inhibitor": "By r²SCAN+rVV10, on Cu(111) the inhibitor doesn't stay, and on SiO₂ it stays. On SiO₂ one more molecule would still lower the free energy, by up to 0.5 eV, so a real layer may be denser, and may block better. On SiO₂ each of its molecules keeps a reactive group on its Si, whose further reactions are left out.", "without the inhibitor": "By r²SCAN+rVV10, on Cu(111) the precursor is taken up by reacting (HfCp(OMe)₃ → Hf(OMe)₃* + C₅H₅*), at about 10^2 s⁻¹, or at about 10^3 s⁻¹ if the product of another path (HfCp(OMe)₃ → Hf(C₅H₅)(OMe)₂* + OMe*), which can fall back, is used up at once. On SiO₂ the precursor is taken up by reacting (O–H* + HfCp(OMe)₃ → O–Hf(C₅H₅)(OMe)₂* + MeOH), at about 10^4 s⁻¹. Its calculated uptake is at least tenfold faster on SiO₂ by all 3 methods. It's over 1 s⁻¹ on both by r²SCAN+rVV10."}}, "run_times": {"about": "Measured hours of all the calculations that this pair draws on, most of which other records share. A card is a GPU.", "programs": ["dft", "dft", "PET-MAD-S 1.6.0", "dft-python", "simple-dftd3 1.7"], "r²SCAN+rVV10": {"core_hours": 2093.41, "card_hours": 0.21}, "rev-vdW-DF2": {"core_hours": 115.51}, "optB88-vdW": {"core_hours": 108.73}, "HSE06-D3(BJ)": {"core_hours": 44.98, "card_hours": 0.13}, "ωB97M-V": {"core_hours": 97.91, "card_hours": 0.25}, "searches, and other runs": {"core_hours": 685.5, "card_hours": 0.2}}}